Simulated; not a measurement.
{"formula": "KTl2F3", "space_group": "Immm", "property": "orbital make-up of the electronic states", "method": {"name": "r²SCAN, with Löwdin's projections of the states", "program": "our DFT code", "known_error": "In our tests on 61 crystals, our DFT code and VASP agreed within 0.05 eV on a centre and 1 point on a share nine times in ten, but another choice of orbitals often changes a share by 10 to 60% of itself, and typically moves a centre by 0.1 eV, or by 0.3 for an early metal's d and 0.7 for a metal's p."}, "notes": ["Our DFT code projects the states on free atoms' orbitals, made orthogonal by Löwdin's method, and our own script averages over energy, so counts and shares are approximate.", "A shell's centre is the mean energy of the middle 80% of its filled states, over all its element's atoms, and its marks are the means around their 10% and 90% points. Its count includes its share of the bonds, so a formally empty shell has one too.", "What a shell has below the lowest energy that is counted, as in the 2s bands of N, O and F, is left out, so its count can be short.", "Energies are from the valence-band top, and states are counted down to −12 eV, or −17 for K 3p and Tl 6s. A shell may have gaps between its marks, so its centre is a mean and needn't be a level. Weight in a distant band can pull a mark far out, and the centre too.", "The shares of the highest filled and the lowest empty state are means over any states that are degenerate with them. Those within 0.3 eV can differ, since a flatter band nearby can outweigh that state.", "The rest of the states lies in shells that aren't named, such as most elements' outer s, or in no orbital, as between the atoms. Most metals' empty p shells aren't projected on, so their neighbours' counts and shares take in part of that weight.", "These states are calculated without spin–orbit coupling, which would split Tl 6p.", "The remaining notes are on the crystal's structure and ground state.", "Without spin–orbit coupling, the gap in r²SCAN of a halide of Tl or Pb is typically about 10% too narrow.", "With spin–orbit coupling a gap in r²SCAN is usually too narrow, so it needn't be nearer the real one than the gap without."], "structure": {"cell": {"a": 3.854, "b": 5.455, "c": 11.765}, "sites": [["K", "2a", 0, 0, 0], ["Tl", "4i", 0, 0, 0.3324], ["F", "2d", 0.5, 0, 0.5], ["F", "4j", 0.5, 0, 0.1536]], "relaxed_in": "r²SCAN", "starting_structure": "a calculated one from the Alexandria database"}, "values": {"filled_shells": {"K 3p": {"electrons_per_atom": 6.0, "centre_eV": -11.6, "lower_mark_eV": -11.7, "upper_mark_eV": -11.5}, "Tl 6s": {"electrons_per_atom": 1.8, "centre_eV": -2.98, "lower_mark_eV": -4.9, "upper_mark_eV": -0.4}, "Tl 6p": {"electrons_per_atom": 0.5, "centre_eV": -3.22, "lower_mark_eV": -5.5, "upper_mark_eV": -1.6}, "F 2p": {"electrons_per_atom": 5.7, "centre_eV": -2.55, "lower_mark_eV": -3.8, "upper_mark_eV": -1.4}}, "shares_within_0.3_eV_of_the_valence_band_top_percent": {"F 2p": 53, "Tl 6s": 44, "Tl 6p": 2, "the rest": 1}, "shares_within_0.3_eV_of_the_conduction_band_bottom_percent": {"Tl 6p": 83, "F 2p": 5, "Tl 6s": 1, "the rest": 11}, "shares_of_the_highest_filled_state_percent": {"F 2p": 52, "Tl 6s": 47}, "shares_of_the_lowest_empty_state_percent": {"Tl 6p": 80, "F 2p": 4, "the rest": 16}}, "ground_state": {"method": "r²SCAN", "program": "our DFT code", "energy_above_hull_meV_per_atom": 37, "magnetic_order": "none"}, "notes_on_the_results": {"notes": ["The highest energy at which K 3p holds most of the states is −11.44 eV, and the next band begins 1.55 eV above that."]}, "run_times": {"this_property": ["Our DFT code, r²SCAN single point with density of states (6 atoms, 7×7×7 k-mesh, 15×15×15 k-mesh for the density of states): 25 s on 16 vCPUs (Intel Xeon)."]}}